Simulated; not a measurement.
{"formula": "Fe", "space_group": "Im-3m", "property": "sound speeds, the Debye temperature, and rough estimates of the thermal conductivity", "method": {"name": "Christoffel's equation for sound, starting from the crystal as relaxed in optB86b-vdW", "program": "VASP 6.6.1", "in_general": "The elastic constants, from strained cells in the ground state's own method, give the speeds and the Debye temperature. Cahill's model gives the conductivity of a glass, and Slack's formula a rough one for the crystal, with no scattering calculated and the anharmonicity guessed from Poisson's ratio. In our test on 51 measured crystals, with r²SCAN's elastic constants, Slack's was typically off by a factor of 2.6, either way. The ground state's own program gives the stresses. Our own scripts fit the elastic constants to them, and apply the published formulas."}, "structure": {"cell": {"a": 2.807}, "sites": [["Fe", "2a", 0, 0, 0]], "relaxed_in": "optB86b-vdW", "starting_structure": "a measured one from the Crystallography Open Database"}, "values": {"longitudinal_sound_speed_of_a_polycrystal_in_km/s": null, "shear_sound_speed_of_a_polycrystal_in_km/s": null, "Debye_mean_of_the_sound_speeds_in_km/s": null, "highest_sound_speed_in_any_direction_in_km/s": null, "lowest_sound_speed_in_any_direction_in_km/s": null, "acoustic_impedance_of_a_polycrystal_in_MRayl": null, "Debye_temperature_from_the_elastic_constants_in_K": null, "least_lattice_thermal_conductivity_at_300_K_by_Cahill's_model_in_W/(m_K)": null, "lattice_thermal_conductivity_at_300_K_by_Slack's_formula_in_W/(m_K)": null}, "notes_on_the_results": {"notes": ["Sound, from the elastic constants by VASP's optB86b-vdW: not settled. A strained cell lies 0.9 meV per atom lower than it would if its stress were linear in the strain, so the stresses give no reliable elastic constants. That can happen where a strain lets an open shell's orbitals or spins settle into another state, or where the crystal is near an instability."]}, "run_times": {"this_calculation": ["The learned potential PET-OMat, finite-difference Hessian to precondition DFT's relaxation, 3 runs (1 atom): 1 s each on 4 vCPUs (AMD EPYC), summing to 3 s.", "VASP, optB86b-vdW relaxation in a fixed cell for the elastic constants, 3 runs (1 atom, 33×33×33 k-mesh, spin-polarised, 1 step): 64 s to 4.7 min each on 16 vCPUs, summing to 9.6 min.", "Together these used 2.6 vCPU-hours."]}}